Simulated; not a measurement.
{"formula": "Sr6Au(CN2)2N3", "space_group": "P2_12_12", "property": "relaxed structure and formation energy", "method": {"name": "r²SCAN", "program": "dft", "known_error": "On compounds other than oxides and halides in our tests, it missed measured formation enthalpies by 0.06 eV per atom and volumes by 1.6% on average. Its competing phases and elements may have used any of our builds. Put on one zero, their energies agreed within 0.13 meV per atom in nine of ten, but about one magnetic run in fifty ended in another state."}, "notes": ["A learned potential took the relaxation's first steps, and DFT finished it. No distortion of lower symmetry was looked for, except any that an order of spins or orbitals brings, so the crystal may be unstable against one.", "The values with spin–orbit coupling rest on a further run, with no atom moved. All the others leave it out.", "The hull is built from a list of measured and predicted phases of these elements, in the same method. Most of those were relaxed by a learned potential and then loosely by DFT, which in a few left the potential's cell as it was.", "In our tests the cohesive energies of 22 transition metals missed by 0.4 eV per atom on average, and a compound carries its elements' errors in proportion.", "A label such as Sr1 counts that element's sites, in the structure's order.", "Our list of phases has no other structure of this formula, so none was compared.", "The gap in r²SCAN is typically 20 to 30% too narrow, by our tests."], "structure": {"cell": {"a": 10.068, "b": 14.694, "c": 3.837}, "sites": [["Sr", "4c", 0.0675, 0.3897, 0.4634], ["Sr", "4c", 0.1094, 0.8296, 0.984], ["Sr", "4c", 0.2414, 0.5523, 0.9587], ["Au", "2a", 0, 0, 0.5144], ["C", "4c", 0.2216, 0.2136, 0.661], ["N", "2b", 0, 0.5, 0.9547], ["N", "4c", 0.1253, 0.2377, 0.8349], ["N", "4c", 0.1746, 0.6899, 0.4848], ["N", "4c", 0.1874, 0.9375, 0.5153]], "relaxed_in": "r²SCAN", "before_relaxation": {"source": "a guess, made by putting other elements into another crystal's structure, and relaxing or resizing it with learned potentials", "space_group": "P2_12_12", "cell": {"a": 10.046, "b": 14.785, "c": 3.838}, "sites": [["Sr", "4c", 0.0676, 0.3894, 0.452], ["Sr", "4c", 0.1081, 0.8312, 0.9845], ["Sr", "4c", 0.2419, 0.5521, 0.9545], ["Au", "2a", 0, 0, 0.5132], ["C", "4c", 0.2209, 0.2155, 0.6704], ["N", "2b", 0, 0.5, 0.944], ["N", "4c", 0.125, 0.2414, 0.8424], ["N", "4c", 0.1766, 0.69, 0.4775], ["N", "4c", 0.1866, 0.938, 0.5167]]}}, "values": {"formation_energy_eV_per_atom": -0.873, "energy_above_hull_meV_per_atom": 0, "cohesive_energy_eV_per_atom": 4.81, "band_gap_eV": 1.27, "gap_is_direct": false, "least_direct_gap_eV": 1.29, "density_g_per_cm3": 4.94, "volume_Å3_per_atom": 17.74, "magnetic_order": "none", "formation_energy_with_spin_orbit_eV_per_atom": -0.874, "band_gap_with_spin_orbit_eV": 1.2, "least_direct_gap_with_spin_orbit_eV": 1.23, "dimensions_of_bonding": 3, "is_polar": false, "nearest_neighbours_Å": {"C–N": 1.23, "Au–N": 2.1, "Sr–N": 2.52}, "neighbours": {"Sr1": "6 N (5 at 2.57 to 2.71 and 1 at 3.34 Å) [SrN₆ octahedron, uneven bonds, angles 78 to 101°; 1 more N at 3.92 Å]", "Sr2 and Sr3": "5 N at 2.52 to 2.94 Å and 1 C at 2.77 to 2.81 Å [1 more N at 3.07 to 3.14 Å]", "Au": "2 N at 2.10 Å (180° apart)", "C": "2 N at 1.23 and 1.24 Å (174° apart) and 2 Sr at 2.77 and 2.81 Å", "N1": "6 Sr (2 at 2.55, 2 at 2.58 and 2 at 2.63 Å)", "N2": "1 C at 1.23 Å and 5 Sr (2 at 2.62 to 2.71 and 3 at 3.07 to 3.34 Å)", "N3": "1 C at 1.24 Å and 5 Sr at 2.70 to 2.94 Å", "N4": "1 Au at 2.10 Å and 5 Sr at 2.52 to 2.73 Å"}, "shortest_distances_of_other_pairs_Å": {"Sr–Au": 3.27, "Sr–Sr": 3.52, "Au–Au": 3.84}, "lowest_mixture_of_other_formulas": [{"formula": "Sr4(CN2)N2", "space_group": "Pnma", "share_of_atoms": 0.422, "formation_energy_eV_per_atom": -0.842, "structure_is_from": "the Materials Project"}, {"formula": "SrCN2", "space_group": "Pnma", "share_of_atoms": 0.312, "formation_energy_eV_per_atom": -0.982, "structure_is_from": "the Materials Project"}, {"formula": "SrN2", "space_group": "I4/mmm", "share_of_atoms": 0.141, "formation_energy_eV_per_atom": -0.654, "structure_is_from": "the Materials Project"}, {"formula": "SrAu", "space_group": "P2_1/m", "share_of_atoms": 0.125, "formation_energy_eV_per_atom": -0.822, "structure_is_from": "the Materials Project"}], "energy_above_that_mixture_meV_per_atom": -16}, "notes_on_the_results": {"notes": ["Through its 6 N, Sr1 shares edges with 9 Sr, and corners with 4 Sr (Sr–N–Sr 96 to 179°). Through its 5 N, Sr2 shares edges with 6 Sr, and corners with 6 Sr (Sr–N–Sr 96 to 179°). Through its 5 N, Sr3 shares edges with 8 Sr, and corners with 5 Sr (Sr–N–Sr 177 to 179°). That count leaves out Au and C.", "The formation energy is relative to fcc Sr (ferromagnetic in r²SCAN, unlike the real metal; the moments lower that metal by about 8 meV per Sr atom), fcc Au, graphite and N₂ molecules.", "The relaxed crystal is itself among the listed phases, one built by analogy with a form of Sr₆CoC₂N₇.", "No moments survive from a start with parallel spins.", "The band gap is indirect, from Γ to the zone-boundary point k = (0, 0, 0.5). The least direct gap lies at the zone-boundary point k = (0, 0, 0.5). Here k is in the reciprocal axes of the conventional cell."]}, "run_times": {"relaxation_and_ground_state": ["The learned potential PET-MAD, first guess at the structure, which DFT may not use (32 atoms): 12 s on 4 vCPUs (AMD EPYC).", "r²SCAN single point, 2 runs (32 atoms): 25 s (12 k-points) and 61 s (20 k-points, spin-polarised) on 4 vCPUs (AMD EPYC).", "r²SCAN single point (32 atoms, 72 k-points): 21 s on 16 vCPUs (AMD EPYC).", "r²SCAN relaxation (32 atoms, 20 k-points, 6 steps): 20 s on 16 vCPUs (AMD EPYC).", "r²SCAN single point with band energies, 2 runs (32 atoms, 20 k-points): 14 s (bands at 8 k-points) and 29 s (bands at 42 k-points) on 16 vCPUs (AMD EPYC).", "r²SCAN+SOC single point with band energies (32 atoms, 12 k-points, bands at 12 k-points): 42 s on 16 vCPUs (AMD EPYC).", "Together these used 40 vCPU-minutes."]}}